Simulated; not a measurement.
{"formula": "Cu2Al2Te3Se", "space_group": "C2", "property": "point defect", "of": {"defect": "Si on Al's site"}, "method": {"name": "HSE06 supercell at one k-point, with the atoms held where r²SCAN+rVV10 left them after a search in PBEsol, and corrected for its size", "program": "VASP 6.6.1, with our DFT code for the band gap and the permittivities, and pydefect 0.10.1 for the correction", "known_error": "Twenty donors' levels were 0.13 eV from measured ones on average, but the eight deeper than 0.1 eV were 0.3 off and the worst 1.2."}, "notes": ["Charges from +1 to −3 were calculated, in a supercell of 48 atoms whose images lie 11.0 Å apart. There, at one mean-value k-point, away from Γ, VASP relaxed 21 defect structures with PBEsol, and then, with r²SCAN+rVV10, the best at each charge that the defect held. A relaxation stops, often at its first step in the second functional, once it is predicted to gain under 4 meV more in the first or 8 meV in the second, and that gain is counted. One that runs out of steps may have up to 50 meV left. The size correction (after Kumagai and Oba) uses a static permittivity of 9.7 to 10.1 by axis.", "Only the nearest neighbours are listed, so longer bonds may be left out.", "The remaining notes are on the crystal's structure and ground state.", "r²SCAN+rVV10 puts Cu's and Ag's filled d levels too high, so such a compound's gap is typically 0.6 to 1.1 eV too narrow, and can close."], "structure": {"cell": {"a": 13.076, "b": 5.901, "c": 5.909, "beta": 116.39}, "sites": [["Cu", "4c", 0.1195, 0, 0.8569], ["Al", "4c", 0.1204, 0.474, 0.3827], ["Te", "2a", 0, 0.7421, 0], ["Te", "4c", 0.2498, 0.7359, 0.7594], ["Se", "2b", 0, 0.236, 0.5]], "relaxed_in": "r²SCAN+rVV10", "starting_structure": "a calculated one from the Open Quantum Materials Database"}, "values": {"host_band_gap_eV": 2.05, "stable_charges": [1, -1], "further_charges_may_be_stable": true, "transition_levels": [{"charges": "+1/-1", "above_valence_band_eV": 1.29, "below_conduction_band_eV": 0.75}]}, "ground_state": {"method": "r²SCAN+rVV10", "program": "our DFT code", "energy_above_hull_meV_per_atom": 13, "magnetic_order": "none"}, "notes_on_the_results": {"notes": ["VASP then ran HSE06 on five of the defect's structures and on the perfect cell, with the atoms held. Those are the states that were stable in r²SCAN or might become so, and the hybrid hasn't tested any other charge. The valence-band top is the perfect cell's highest level, moved by r²SCAN's step from its k-point to the true top, and the gap of 2.0 eV is HSE06's by our DFT code. These values leave out spin–orbit coupling, which narrows the ground state's gap by 0.10 eV.", "As the Fermi level rises through the gap, the defect's charge goes from +1 to −1. (+1/−1) lies 1.29 eV above the valence-band top and 0.75 eV below the conduction-band bottom. It takes more than one electron at once, but there the charge 0 lies 0.02 eV higher, so near that a negative U isn't shown.", "Counting from the valence-band top, the study from r²SCAN+rVV10's energies, in the same gap, has (+1/0) at 1.32 eV; (0/−1) at 1.32 eV.", "At a charge of +1, it has 1 Se at 2.36 Å and 3 Te at 2.56 Å, where Al had 1 Se at 2.43 Å and 3 Te at 2.62 Å. At a charge of −1, it has 1 Se at 2.51 Å, 2 Cu at 2.62 to 2.96 Å and 2 Te at 2.68 to 2.73 Å, where Al had 1 Se at 2.43 Å and 3 Te at 2.62 Å (of which 1 Te is now 4.20 Å away), and lies 1.8 Å off the site."]}, "run_times": {"this_property": ["Our DFT code, r²SCAN single point, 2 runs (8 atoms): 12 s (48 k-points) and 21 s (200 k-points) on 4 vCPUs (AMD EPYC).", "Our DFT code, r²SCAN single point with band energies, 3 runs (8 atoms): from 11 s (48 k-points, bands at 20 k-points) to 24 s (48 k-points, bands at 106 k-points) on 4 vCPUs (AMD EPYC), summing to 57 s.", "Our DFT code, HSE06 single point with band energies (8 atoms, 75 k-points, bands at 3 k-points): 2.0 min on 16 vCPUs (AMD EPYC).", "Our DFT code, r²SCAN DFPT Γ-point phonons, permittivity and Born charges with their ground state (8 atoms, 128 k-points, further k-points of its own for the field's response): 1.7 min on 16 vCPUs (AMD EPYC).", "pydefect, finite-size charge corrections, 30 runs: 2 to 3 s each on 4 vCPUs (AMD EPYC), summing to 81 s.", "Its runs, timed or not, include those on the perfect crystal, and the semilocal search for the defect's structures."]}}